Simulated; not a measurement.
{"formula": "CsFePdF6", "space_group": "P312", "property": "orbital make-up of the electronic states", "method": {"name": "r²SCAN+U (U = 2.5 eV on Fe), with Löwdin's projections of the states", "program": "our DFT code", "known_error": "In our tests on eleven compounds of Cr to Ni, VASP's U, which acts on other orbitals than our DFT code's, gave the d states 1 to 9 points more of the valence edge, in one made the lowest empty state another band's, and moved the d states' centre up by up to 0.4 eV and the anion's p down by up to 0.6 in the five where those were compared, while another choice of orbitals often changes a share by 10 to 60% of itself."}, "notes": ["Our DFT code projects the states on free atoms' orbitals, made orthogonal by Löwdin's method, and our own script averages over energy, so counts and shares are approximate.", "A shell's centre is the mean energy of the middle 80% of its filled states, over all its element's atoms, and its marks are the means around their 10% and 90% points. Its count includes its share of the bonds, so a formally empty shell has one too.", "What a shell has below the lowest energy that is counted, as in the 2s bands of N, O and F, is left out, so its count can be short.", "Energies are from the valence-band top, and states are counted down to −12 eV, or −17 for Cs 5p. A shell may have gaps between its marks, so its centre is a mean and needn't be a level. Weight in a distant band can pull a mark far out, and the centre too.", "The U lowers the filled states of the shell that it acts on and raises the empty ones, so these figures depend on its size.", "The shares of the highest filled and the lowest empty state are means over any states that are degenerate with them. Those within 0.3 eV can differ, since a flatter band nearby can outweigh that state.", "The rest of the states lies in shells that aren't named, such as most elements' outer s, or in no orbital, as between the atoms. Most metals' empty p shells aren't projected on, so their neighbours' counts and shares take in part of that weight.", "The empty d shell of Cs isn't projected on, so the other atoms' shares take in part of that weight.", "These states are calculated without spin–orbit coupling, which would split Cs 5p.", "The remaining notes are on the crystal's structure and ground state.", "r²SCAN+U can choose the wrong magnetic order, or give one to a crystal that really has none."], "caution": "The crystal's structure or ground state is in some doubt; see the notes after the results.", "values": {"filled_shells": {"Cs 5p": {"electrons_per_atom": 6.0, "centre_eV": -5.78, "lower_mark_eV": -6.0, "upper_mark_eV": -4.3}, "Fe 3d": {"electrons_per_atom": 5.5, "centre_eV": -6.21, "lower_mark_eV": -7.3, "upper_mark_eV": -2.3}, "Pd 4d": {"electrons_per_atom": 8.3, "centre_eV": -1.42, "lower_mark_eV": -4.7, "upper_mark_eV": -0.2}, "F 2p": {"electrons_per_atom": 5.7, "centre_eV": -3.42, "lower_mark_eV": -5.2, "upper_mark_eV": -1.8}}, "shares_within_0.3_eV_of_the_valence_band_top_percent": {"Pd 4d": 59, "F 2p": 37, "Fe 3d": 1, "the rest": 3}, "shares_within_0.3_eV_of_the_conduction_band_bottom_percent": {"Pd 4d": 75, "F 2p": 21, "Fe 3d": 2, "the rest": 3}, "shares_of_the_highest_filled_state_percent": {"Pd 4d": 52, "F 2p": 44, "Fe 3d": 1, "the rest": 3}, "shares_of_the_lowest_empty_state_percent": {"Pd 4d": 78, "F 2p": 19, "the rest": 3}, "other_spins_edge_below_the_valence_band_top_eV": 0.26, "other_spins_edge_above_the_conduction_band_bottom_eV": 0.31, "top_and_bottom_have_opposite_spins": true}, "structure": {"cell": {"a": 5.583, "c": 6.417}, "sites": [["Cs", "1a", 0, 0, 0], ["Fe", "1d", "1/3", "2/3", 0.5], ["Pd", "1f", "2/3", "1/3", 0.5], ["F", "6l", 0.0309, 0.393, 0.6705]], "relaxed_in": "r²SCAN+U (U = 2.5 eV on Fe)", "starting_structure": "a calculated one from the Alexandria database"}, "ground_state": {"method": "r²SCAN+U", "program": "our DFT code", "energy_above_hull_meV_per_atom": 43, "magnetic_order": "ferrimagnetic", "kind_of_order_is_decided_in_this_method": false}, "notes_on_the_results": {"notes": ["The highest energy at which Cs 5p holds most of the states is −5.75 eV, and the next band begins 0.30 eV above that.", "The remaining notes are on the crystal's structure and ground state.", "The crystal lies 43 meV per atom above another structure of this formula, one from our own calculations in space group Imma.", "The magnetic order is undecided, since the lowest states are too close to rank with confidence.", "The crystal has moments on Pd, which has no U, and in our tests on such compounds the gap in r²SCAN+U was typically a third of HSE06's."]}, "run_times": {"this_property": ["Our DFT code, r²SCAN+U single point with density of states (9 atoms, 100 k-points, 1,296-point k-mesh for the density of states, spin-polarised): 21 s on 16 vCPUs (AMD EPYC)."]}}